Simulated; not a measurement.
{"formula": "CsTe2O6", "space_group": "R-3m", "property": "Bader charges", "method": {"name": "r²SCAN, with Bader's analysis of the density", "program": "our DFT code", "known_error": "In our tests on over 100 crystals, our DFT code's and VASP's mean charges of an element differed by 0.01 e in the median, and by about 0.3 e at most, in perchlorates, where our DFT code's match a calculation with all the electrons."}, "notes": ["Sites are numbered by element in the order of the structure's list, and are given only where an element's atoms differ by 0.05 e or more.", "A Bader charge is not an oxidation state: in a salt it's usually smaller, and in an alloy it also counts how the atoms share the space.", "Our own script averages the atoms' charges, and gives any maximum of the density on a bond between two like atoms of a non-metal or metalloid to those atoms.", "The values leave out spin–orbit coupling."], "values": {"mean_charges_e": {"Cs": 0.91, "Te": 3.24, "O": -1.23}, "charges_of_unlike_sites_e": {"Te1": 2.68, "Te2": 3.43}, "mean_basin_volumes_Å3": {"Cs": 35.6, "Te": 9.6, "O": 14.5}}, "structure": {"cell": {"a": 7.317, "c": 18.374}, "sites": [["Cs", "6c", 0, 0, 0.3772], ["Te", "3a", 0, 0, 0], ["Te", "9d", 0.5, 0, 0.5], ["O", "18h", 0.1299, 0.8701, 0.1851], ["O", "18h", 0.1363, 0.8637, 0.9348]], "relaxed_in": "r²SCAN", "starting_structure": "a measured one from the Crystallography Open Database"}, "ground_state": {"method": "r²SCAN", "program": "our DFT code", "energy_above_hull_meV_per_atom": 0, "magnetic_order": "none"}, "notes_on_the_results": {"notes": ["The remaining notes are on the crystal's structure and ground state.", "At its size, the gap in r²SCAN is typically 20 to 40% too narrow, by our tests, and can be under half the real one."]}, "run_times": {"this_property": ["Our DFT code, r²SCAN single point with Bader charges (18 atoms, 5×5×5 k-mesh): 18 s on 4 vCPUs (AMD EPYC)."]}}